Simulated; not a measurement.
{"formula": "Ac3Si2S8I", "space_group": "C2/c", "property": "self-trapping of a carrier as a small polaron", "of": {"carrier": "electron"}, "method": {"name": "r²SCAN+rVV10 supercell at one k-point, searched from several distortions in PBEsol, with the carrier's self-interaction avoided by taking its energy from an orbital of the distorted, neutral cell and its forces from a run with a twentieth of it, and corrected for the cell's size", "program": "VASP 6.6.1, with our DFT code for the permittivities, and pydefect 0.10.1 for the correction", "known_error": "In 34 cases in oxides and halides, of which only three were free holes, it agreed with measurement on whether a carrier traps itself."}, "notes": ["Spin–orbit coupling is left out, which on Ac could change the trapping energy by a tenth of an eV or more.", "The remaining notes are on the crystal's structure and ground state.", "The gap in r²SCAN+rVV10 is typically 20 to 30% too narrow, by our tests."], "caution": "Some of these results are doubtful; see the notes after them.", "structure": {"cell": {"a": 16.533, "b": 8.113, "c": 11.149, "beta": 98.15}, "sites": [["Ac", "4e", 0, 0.0891, 0.25], ["Ac", "8f", 0.1953, 0.3831, 0.6782], ["Si", "8f", 0.1599, 0.0374, 0.0304], ["S", "8f", 0.0702, 0.1467, 0.5416], ["S", "8f", 0.1457, 0.2379, 0.1461], ["S", "8f", 0.1515, 0.1042, 0.8459], ["S", "8f", 0.2223, 0.4313, 0.4146], ["I", "4e", 0, 0.5155, 0.25]], "relaxed_in": "r²SCAN+rVV10", "starting_structure": "a guess, made by putting other elements into another crystal's structure, and relaxing or resizing it with learned potentials"}, "values": {"trapping_energy_eV": null}, "ground_state": {"method": "r²SCAN+rVV10", "program": "our DFT code", "energy_above_hull_meV_per_atom": 0, "magnetic_order": "none"}, "notes_on_the_results": {"notes": ["The supercell has 84 atoms, and its images lie 11.1 Å apart. In that cell, at one mean-value k-point, away from Γ, VASP relaxed three starting distortions with PBEsol, and then with r²SCAN+rVV10 the lowest that stayed localised. In r²SCAN+rVV10, at that k-point, the undistorted cell's lowest empty orbital is 52% on Ac, 24% on Si and 19% on S, counting only what lies within spheres about the atoms, which would miss much of it if it is s-like. The electron's level is the energy of the lowest empty orbital of the distorted, neutral cell.", "The numbers below aren't settled, and the electron may not be trapped at all, since it is spread over many atoms, and bound only by the correction for the cell's size.", "The electron may trap itself, but gains only 0.11 eV over a free one at the conduction-band bottom, which is within this method's error. Its level lies 0.43 eV below that edge, and the distortion costs 0.32 eV of that. But little of this electron lies on any one atom. Beside defects, such electrons came out up to 1 eV deeper than in HSE06, so it may really be free.", "16% of its orbital is on one Si, with 33% in all on five Ac, up to 4.9 Å away. The Si's 4 bonds to S, of 2.11 to 2.14 Å, lengthen by between 0.01 and 0.05 Å.", "These energies already include pydefect's correction for the cell's small size, mostly for the ions' polarisation beyond it. It lowers the electron's energy by 0.16 eV and deepens its level by 0.30 eV, but those parts depend on the supercell, and only the totals belong to the crystal. The correction uses a high-frequency permittivity of 5.0 to 5.2 by axis, and a static permittivity of 10.8 to 12.1 by axis.", "Hopping barrier: not settled, since at a hop's midpoint the carrier spreads too far for this cell to show whether it is still bound."]}, "run_times": {"this_property": ["Our DFT code, r²SCAN single point (28 atoms, 18 k-points): 1.7 min on 4 vCPUs (Intel Xeon).", "Our DFT code, r²SCAN single point (28 atoms, 64 k-points): 20 s on 16 vCPUs (AMD EPYC).", "Our DFT code, r²SCAN single point with band energies, 3 runs (28 atoms, 18 k-points): from 19 s (bands at 24 k-points) to 1.9 min (bands at 50 k-points) on 16 vCPUs, summing to 2.6 min.", "Our DFT code, r²SCAN DFPT Γ-point phonons, permittivity and Born charges with their ground state (28 atoms, 18 k-points, 144-point k-mesh for the field's response in a reduced basis): 85 min on 16 vCPUs (Intel Xeon).", "pydefect, finite-size charge corrections, 4 runs: 5 to 7 s each on 4 vCPUs (Intel Xeon), summing to 24 s."]}}